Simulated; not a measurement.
{"material": "La on c-BN(110)", "family": "contacts to nitride semiconductors", "design": {"semiconductor": "c-BN", "face": "(110)", "contact": "La"}, "name": "La on c-BN(110)", "semiconductor": "c-BN", "semiconductor_face": "(110)", "contact": "La", "contact_structure": "fcc", "contact_space_group": "Fm-3m", "spin": "none, so any magnetic order is left out", "terminating_element": null, "segregated_element": null, "method": "Periodic cells of alternating semiconductor and contact, each with two interfaces and its own orientation of the contact, which takes the strain. The learned potential PET-MAD chose each cell's endings and arrangement. Our DFT code then relaxed all but the semiconductor's middle in r²SCAN (PAW, 480 eV). A barrier joins r²SCAN's Fermi level to the bulk's HSE06 band edges through the electrostatic potential in that middle, with spin–orbit coupling in the valence edge. It and the interface energy are means of the cell's two interfaces. The interface energy is against the bulk semiconductor and the strained contact, whose strain energy is the learned potential's, at the chemical potentials given, which are in the middle of any range that is left free, and against the pure element for any added atoms. That with no reservoir has each cell at the potentials that favour it least, of those that the two crystals allow. A relaxation has settled once its forces are under 0.12 eV/Å and the next step promises under 0.03 eV, or once they are under 0.35 eV/Å and two steps have gained under 0.03 eV.", "check_against_measurements": {"summary": "This method failed its comparison with measurements on such contacts. Against published electron barriers of 13 contacts on GaN and AlN, it was 1.16 eV off (root mean square), though studies of n-type and p-type layers differ by more than that among themselves. Within one study, the difference between two contacts was 1.00 eV off, which is worse than the 0.42 eV of predicting none. AlGaN₂, BN, most compounds and interface energies are unchecked. That comparison came before the search was made to favour stoichiometric faces, and a rerun of most of its cases was still worse than predicting none. The calculated gaps of GaN and AlN are 3.15 and 5.61 eV, against a measured 3.43 (Liu et al., MRS Proceedings) and 6.02 (Physical Review B 82, 075208, 2010). So these values are this method's, and aren't known to be a real contact's.", "properties": {}}, "notes": ["every interface is clean and at 0 K; the search lets the outer 3 to 4 Å of each crystal mix, which for a reactive metal can take up most or all of the contact, as that may be only 11 Å thick", "the search is short and can miss the lowest arrangement, and the barriers have no image lowering or band bending", "the k-mesh is shifted to leave out the zone's centre, so states at a band's very edge aren't sampled; a negative barrier means that the Fermi level lies in the band, and its size is rough", "VASP supplied the band edges' small steps from the k-mesh to the true extrema, and the spin–orbit shift", "in choosing the cells, any more or less N than a stoichiometric face has was priced at whichever end of the semiconductor's range of chemical potentials favours it least"], "caution": "Some of these results are doubtful; see the notes after them.", "electron_barrier_eV": 2.72, "hole_barrier_eV": 3.06, "hse06_band_gap_eV": 5.78, "interface_energy_J_per_m2": 1.86, "interface_energy_with_no_reservoir_J_per_m2": 2.39, "values_are": "means over the cells", "cells_without_a_result": 0, "barrier_standard_error_eV": 0.14, "barrier_standard_error_is": "from the 0.27 eV by which such a contact's cells usually scatter", "chemical_potentials_against_the_elements_eV": {"B": -1.32, "N": -1.32, "La": 0.0}, "cells": [{"contact_face": "(100)", "contact_strains_percent": [2.5, -3.3], "area_angstrom2": 55.4, "formula": "B79La24N81", "electron_barrier_eV": 2.75, "hole_barrier_eV": 3.03, "interface_energy_J_per_m2": 1.89, "rough_electron_barriers_at_the_semiconductors_upper_and_lower_faces_from_the_field_in_its_middle_eV": [2.93, 2.57], "k_mesh": [4, 4, 1], "largest_force_eV_per_angstrom": 0.348, "relaxation_settled": false, "thickest_mixed_layer_angstrom": 0.0, "contact_atoms": 24, "contact_atoms_over_3.6_angstrom_from_the_semiconductors": 12, "structure_from_the_learned_potential": {"lattice_angstrom": [[0.0, 7.227, 0.0], [-7.665, 0.0, 0.0], [0.54, 1.996, 33.327]], "species": ["La", "La", "La", "La", "La", "La", "La", "La", "N", "N", "B", "B", "N", "N", "N", "N", "N", "N", "B", "B", "B", "B", "N", "N", "B", "B", "B", "B", "N", "N", "B", "N", "N", "B", "B", "B", "N", "N", "N", "N", "N", "N", "B", "B", "B", "B", "N", "N", "N", "N", "N", "N", "B", "B", "B", "B", "B", "B", "N", "N", "N", "N", "N", "N", "B", "B", "B", "B", "B", "B", "N", "N", "N", "N", "N", "N", "B", "B", "B", "B", "B", "B", "N", "N", "N", "N", "N", "N", "B", "B", "B", "B", "B", "B", "N", "N", "N", "N", "N", "N", "B", "B", "B", "B", "B", "B", "N", "N", "N", "N", "N", "N", "B", "B", "B", "B", "B", "B", "B", "B", "B", "N", "N", "N", "B", "B", "N", "B", "N", "N", "B", "B", "B", "N", "N", "N", "N", "B", "B", "N", "N", "B", "N", "N", "B", "B", "B", "B", "B", "B", "N", "N", "N", "N", "B", "B", "B", "B", "B", "N", "N", "N", "N", "N", "N", "B", "B", "N", "La", "La", "La", "La", "La", "La", "La", "La", "La", "La", "La", "La", "La", "La", "La", "La"], "cartesian_positions_angstrom": [[-7.681, 1.651, -12.344], [-7.707, 5.219, -12.32], [-3.81, 5.008, -11.978], [-3.801, 1.551, -11.998], [-5.627, 3.339, -9.22], [-1.993, 3.364, -9.203], [-2.005, 6.972, -9.209], [-5.63, 6.949, -9.225], [-3.836, 4.949, -8.738], [-3.839, 1.322, -8.732], [-3.831, 5.47, -7.204], [-3.832, 1.846, -7.2], [0.0, 2.647, -7.067], [0.002, 6.269, -7.065], [-2.531, 2.666, -6.976], [-5.137, 2.665, -6.975], [-2.525, 6.282, -6.973], [-5.14, 6.283, -6.978], [-1.27, 5.556, -6.803], [-1.275, 1.942, -6.802], [-6.392, 5.566, -6.792], [-6.391, 1.949, -6.793], [-3.833, 0.872, -5.807], [-3.84, 4.488, -5.809], [-2.573, -0.016, -5.744], [-5.095, 3.597, -5.749], [-5.088, -0.019, -5.746], [-2.581, 3.599, -5.751], [-1.279, 4.481, -5.761], [-6.387, 0.872, -5.761], [-0.002, 3.62, -5.744], [-1.273, 0.87, -5.761], [-6.394, 4.488, -5.76], [0.003, 0.007, -5.738], [-3.833, 5.407, -4.486], [-3.834, 1.794, -4.486], [-0.003, 2.706, -4.481], [-0.003, 6.317, -4.48], [-5.109, 2.706, -4.47], [-5.109, 6.316, -4.468], [-2.558, 6.314, -4.47], [-2.561, 2.707, -4.474], [-1.284, 5.422, -4.437], [-6.382, 5.426, -4.434], [-6.382, 1.812, -4.434], [-1.286, 1.811, -4.435], [-1.278, 4.517, -3.194], [-1.278, 0.903, -3.194], [-6.387, 4.517, -3.194], [-6.387, 0.903, -3.194], [-3.832, 4.517, -3.194], [-3.832, 0.903, -3.194], [0.0, 0.0, -3.194], [0.0, 3.613, -3.194], [-5.11, 0.0, -3.194], [-5.11, 3.613, -3.194], [-2.555, 0.0, -3.194], [-2.555, 3.613, -3.194], [0.0, 6.323, -1.916], [0.0, 2.71, -1.916], [-5.11, 6.323, -1.916], [-5.11, 2.71, -1.916], [-2.555, 6.323, -1.916], [-2.555, 2.71, -1.916], [-6.387, 1.807, -1.916], [-6.387, 5.42, -1.916], [-3.832, 1.807, -1.916], [-3.832, 5.42, -1.916], [-1.278, 1.807, -1.916], [-1.278, 5.42, -1.916], [-6.387, 0.903, -0.639], [-6.387, 4.517, -0.639], [-3.832, 0.903, -0.639], [-3.832, 4.517, -0.639], [-1.278, 0.903, -0.639], [-1.278, 4.517, -0.639], [-5.11, 3.613, -0.639], [-5.11, 7.227, -0.639], [-2.555, 3.613, -0.639], [-2.555, 7.227, -0.639], [0.0, 3.613, -0.639], [0.0, 7.227, -0.639], [-5.11, 2.71, 0.639], [-5.11, 6.323, 0.639], [-2.555, 2.71, 0.639], [-2.555, 6.323, 0.639], [-7.665, 2.71, 0.639], [-7.665, 6.323, 0.639], [-3.832, 5.42, 0.639], [-3.832, 1.807, 0.639], [-1.278, 5.42, 0.639], [-1.278, 1.807, 0.639], [-6.387, 5.42, 0.639], [-6.387, 1.807, 0.639], [-3.832, 4.517, 1.916], [-3.832, 0.903, 1.916], [-1.278, 4.517, 1.916], [-1.278, 0.903, 1.916], [-6.387, 4.517, 1.916], [-6.387, 0.903, 1.916], [-2.555, 0.0, 1.916], [-2.555, 3.613, 1.916], [0.0, 0.0, 1.916], [0.0, 3.613, 1.916], [-5.11, 0.0, 1.916], [-5.11, 3.613, 1.916], [-2.555, 6.323, 3.194], [-2.555, 2.71, 3.194], [0.0, 6.323, 3.194], [0.0, 2.71, 3.194], [-5.11, 6.323, 3.194], [-5.11, 2.71, 3.194], [-1.278, 1.807, 3.194], [-1.278, 5.42, 3.194], [-6.387, 1.807, 3.194], [-6.387, 5.42, 3.194], [-3.832, 1.807, 3.194], [-3.832, 5.42, 3.194], [-0.002, 0.002, 4.461], [-2.557, 0.002, 4.459], [-5.11, 0.006, 4.46], [-3.833, 4.508, 4.472], [-6.387, 4.509, 4.473], [-1.277, 4.515, 4.475], [-2.548, 3.605, 4.467], [-5.109, 3.608, 4.46], [-6.388, 0.9, 4.477], [-0.004, 3.605, 4.466], [-3.837, 0.901, 4.476], [-1.281, 0.896, 4.471], [-3.833, 5.428, 5.706], [-6.387, 5.428, 5.708], [-1.275, 5.423, 5.711], [0.006, 6.315, 5.744], [-2.56, 6.313, 5.742], [-5.111, 6.327, 5.746], [-2.553, 2.697, 5.754], [-6.392, 1.8, 5.742], [-3.826, 1.803, 5.739], [-0.002, 2.695, 5.752], [-5.111, 2.696, 5.752], [-1.278, 1.77, 5.784], [-3.834, 4.494, 7.007], [-6.394, 4.495, 7.007], [-0.021, 0.029, 6.999], [-2.531, 0.029, 6.998], [-5.114, 3.638, 7.006], [-2.552, 3.586, 7.027], [-5.112, 0.023, 7.02], [-0.008, 3.583, 7.028], [-1.28, 4.484, 7.026], [-3.829, 0.889, 7.06], [-6.393, 0.891, 7.066], [-1.276, 0.833, 7.031], [-1.273, 5.538, 8.068], [-3.842, 5.524, 8.072], [-6.38, 5.527, 8.071], [-3.836, 1.89, 8.274], [-6.386, 1.891, 8.279], [-5.112, 2.782, 8.275], [-2.577, 2.758, 8.311], [-7.647, 2.759, 8.315], [-7.663, 6.203, 8.33], [-2.555, 6.197, 8.321], [-5.111, 6.239, 8.34], [-1.279, 2.128, 8.779], [-5.107, 1.879, 9.562], [-1.279, 1.654, 10.219], [-3.26, 7.254, 10.428], [-6.963, 7.261, 10.435], [-7.046, 3.574, 10.547], [-3.164, 3.572, 10.551], [-1.286, 1.773, 12.953], [-5.108, 1.662, 13.061], [-5.091, 5.231, 13.615], [-1.269, 5.412, 13.626], [-7.064, 3.299, 15.94], [-3.317, 3.499, 15.895], [-6.982, 7.183, 15.922], [-3.158, 7.412, 15.949], [-5.153, 1.836, 18.705], [-1.291, 1.543, 18.784], [-5.147, 5.494, 18.41], [-1.371, 5.221, 18.426]]}, "structure_relaxed_in_r2scan": {"lattice_angstrom": [[0.0, 7.227, 0.0], [-7.665, 0.0, 0.0], [0.459, 1.864, 33.236]], "species": ["La", "La", "La", "La", "La", "La", "La", "La", "N", "N", "B", "B", "N", "N", "N", "N", "N", "N", "B", "B", "B", "B", "N", "N", "B", "B", "B", "B", "N", "N", "B", "N", "N", "B", "B", "B", "N", "N", "N", "N", "N", "N", "B", "B", "B", "B", "N", "N", "N", "N", "N", "N", "B", "B", "B", "B", "B", "B", "N", "N", "N", "N", "N", "N", "B", "B", "B", "B", "B", "B", "N", "N", "N", "N", "N", "N", "B", "B", "B", "B", "B", "B", "N", "N", "N", "N", "N", "N", "B", "B", "B", "B", "B", "B", "N", "N", "N", "N", "N", "N", "B", "B", "B", "B", "B", "B", "N", "N", "N", "N", "N", "N", "B", "B", "B", "B", "B", "B", "B", "B", "B", "N", "N", "N", "B", "B", "N", "B", "N", "N", "B", "B", "B", "N", "N", "N", "N", "B", "B", "N", "N", "B", "N", "N", "B", "B", "B", "B", "B", "B", "N", "N", "N", "N", "B", "B", "B", "B", "B", "N", "N", "N", "N", "N", "N", "B", "B", "N", "La", "La", "La", "La", "La", "La", "La", "La", "La", "La", "La", "La", "La", "La", "La", "La"], "cartesian_positions_angstrom": [[-7.5, 1.848, -12.296], [-7.557, 5.341, -12.328], [-3.586, 5.054, -11.981], [-3.482, 1.662, -12.009], [-5.385, 3.342, -9.336], [-1.86, 3.456, -9.189], [-1.887, 7.004, -9.195], [-5.411, 6.96, -9.345], [-3.798, 5.006, -8.718], [-3.795, 1.341, -8.683], [-3.81, 5.522, -7.222], [-3.815, 1.865, -7.201], [-0.002, 2.654, -7.039], [0.004, 6.282, -7.048], [-2.509, 2.68, -6.977], [-5.142, 2.684, -7.0], [-2.527, 6.331, -6.962], [-5.143, 6.312, -7.004], [-1.288, 5.529, -6.883], [-1.271, 1.981, -6.73], [-6.393, 5.614, -6.773], [-6.388, 1.982, -6.767], [-3.829, 0.891, -5.795], [-3.83, 4.498, -5.809], [-2.581, -0.001, -5.763], [-5.083, 3.625, -5.779], [-5.079, 0.013, -5.773], [-2.575, 3.621, -5.765], [-1.28, 4.506, -5.753], [-6.389, 0.893, -5.756], [-0.01, 3.648, -5.753], [-1.27, 0.885, -5.741], [-6.392, 4.51, -5.766], [0.0, 0.013, -5.762], [-3.832, 5.414, -4.502], [-3.835, 1.803, -4.499], [0.002, 2.718, -4.468], [0.001, 6.327, -4.471], [-5.112, 2.716, -4.469], [-5.111, 6.326, -4.471], [-2.557, 6.321, -4.46], [-2.556, 2.71, -4.46], [-1.285, 5.427, -4.457], [-6.382, 5.435, -4.443], [-6.38, 1.822, -4.441], [-1.284, 1.82, -4.434], [-1.278, 4.517, -3.194], [-1.278, 0.903, -3.194], [-6.387, 4.517, -3.194], [-6.387, 0.903, -3.194], [-3.832, 4.517, -3.194], [-3.832, 0.903, -3.194], [0.0, 0.0, -3.194], [0.0, 3.613, -3.194], [-5.11, 0.0, -3.194], [-5.11, 3.613, -3.194], [-2.555, 0.0, -3.194], [-2.555, 3.613, -3.194], [0.0, 6.323, -1.916], [0.0, 2.71, -1.916], [-5.11, 6.323, -1.916], [-5.11, 2.71, -1.916], [-2.555, 6.323, -1.916], [-2.555, 2.71, -1.916], [-6.387, 1.807, -1.916], [-6.387, 5.42, -1.916], [-3.832, 1.807, -1.916], [-3.832, 5.42, -1.916], [-1.278, 1.807, -1.916], [-1.278, 5.42, -1.916], [-6.387, 0.903, -0.639], [-6.387, 4.517, -0.639], [-3.832, 0.903, -0.639], [-3.832, 4.517, -0.639], [-1.278, 0.903, -0.639], [-1.278, 4.517, -0.639], [-5.11, 3.613, -0.639], [-5.11, 7.227, -0.639], [-2.555, 3.613, -0.639], [-2.555, 7.227, -0.639], [0.0, 3.613, -0.639], [0.0, 7.227, -0.639], [-5.11, 2.71, 0.639], [-5.11, 6.323, 0.639], [-2.555, 2.71, 0.639], [-2.555, 6.323, 0.639], [-7.665, 2.71, 0.639], [-7.665, 6.323, 0.639], [-3.832, 5.42, 0.639], [-3.832, 1.807, 0.639], [-1.278, 5.42, 0.639], [-1.278, 1.807, 0.639], [-6.387, 5.42, 0.639], [-6.387, 1.807, 0.639], [-3.832, 4.517, 1.916], [-3.832, 0.903, 1.916], [-1.278, 4.517, 1.916], [-1.278, 0.903, 1.916], [-6.387, 4.517, 1.916], [-6.387, 0.903, 1.916], [-2.555, 0.0, 1.916], [-2.555, 3.613, 1.916], [0.0, 0.0, 1.916], [0.0, 3.613, 1.916], [-5.11, 0.0, 1.916], [-5.11, 3.613, 1.916], [-2.555, 6.323, 3.194], [-2.555, 2.71, 3.194], [0.0, 6.323, 3.194], [0.0, 2.71, 3.194], [-5.11, 6.323, 3.194], [-5.11, 2.71, 3.194], [-1.278, 1.807, 3.194], [-1.278, 5.42, 3.194], [-6.387, 1.807, 3.194], [-6.387, 5.42, 3.194], [-3.832, 1.807, 3.194], [-3.832, 5.42, 3.194], [-0.005, 0.01, 4.464], [-2.551, 0.007, 4.466], [-5.11, 0.015, 4.47], [-3.836, 4.517, 4.468], [-6.386, 4.521, 4.47], [-1.273, 4.516, 4.477], [-2.55, 3.612, 4.474], [-5.112, 3.613, 4.468], [-6.389, 0.913, 4.479], [-0.0, 3.606, 4.477], [-3.831, 0.912, 4.479], [-1.279, 0.906, 4.463], [-3.826, 5.44, 5.711], [-6.39, 5.442, 5.714], [-1.277, 5.432, 5.734], [0.007, 6.326, 5.728], [-2.56, 6.327, 5.734], [-5.107, 6.343, 5.748], [-2.553, 2.712, 5.754], [-6.389, 1.821, 5.761], [-3.825, 1.819, 5.764], [-0.002, 2.706, 5.758], [-5.106, 2.719, 5.757], [-1.279, 1.787, 5.791], [-3.829, 4.518, 7.003], [-6.39, 4.515, 7.003], [-0.025, 0.045, 7.021], [-2.525, 0.05, 7.024], [-5.109, 3.658, 7.022], [-2.544, 3.603, 7.054], [-5.11, 0.041, 7.05], [-0.013, 3.602, 7.053], [-1.279, 4.508, 7.038], [-3.835, 0.909, 7.064], [-6.384, 0.911, 7.06], [-1.273, 0.852, 7.006], [-1.281, 5.54, 8.142], [-3.838, 5.567, 8.044], [-6.381, 5.562, 8.048], [-3.836, 1.903, 8.296], [-6.382, 1.904, 8.295], [-5.11, 2.804, 8.278], [-2.578, 2.78, 8.327], [-7.644, 2.777, 8.325], [-7.655, 6.242, 8.294], [-2.568, 6.25, 8.294], [-5.109, 6.236, 8.344], [-1.279, 2.197, 8.812], [-5.11, 1.875, 9.544], [-1.28, 1.674, 10.214], [-3.202, 7.247, 10.482], [-7.022, 7.255, 10.466], [-7.11, 3.597, 10.611], [-3.125, 3.559, 10.626], [-1.245, 1.763, 13.075], [-5.131, 1.784, 13.017], [-5.145, 5.363, 13.673], [-1.254, 5.312, 13.592], [-7.041, 3.377, 15.909], [-3.195, 3.536, 15.815], [-7.039, 7.176, 15.925], [-3.175, 7.29, 15.828], [-5.065, 1.747, 18.827], [-1.343, 1.708, 18.715], [-5.057, 5.362, 18.572], [-1.315, 5.332, 18.469]]}}, {"contact_face": "(110)", "contact_strains_percent": [-3.3, -3.3], "area_angstrom2": 55.4, "formula": "B76La21N79", "electron_barrier_eV": 2.76, "hole_barrier_eV": 3.02, "interface_energy_J_per_m2": 1.82, "k_mesh": [4, 4, 1], "largest_force_eV_per_angstrom": 0.222, "relaxation_settled": false, "thickest_mixed_layer_angstrom": 2.9, "contact_atoms": 21, "contact_atoms_over_3.6_angstrom_from_the_semiconductors": 9, "structure_from_the_learned_potential": {"lattice_angstrom": [[5.11, 3.613, 0.0], [-5.11, 7.227, 0.0], [3.135, -0.415, 30.698]], "species": ["La", "La", "La", "La", "La", "La", "N", "N", "N", "N", "N", "N", "B", "B", "B", "B", "B", "B", "B", "N", "N", "N", "N", "N", "B", "B", "B", "N", "B", "N", "N", "B", "N", "N", "B", "N", "B", "B", "N", "B", "B", "B", "N", "B", "N", "N", "N", "N", "N", "B", "B", "B", "B", "N", "N", "N", "N", "N", "N", "B", "B", "B", "B", "B", "B", "N", "N", "N", "N", "N", "N", "B", "B", "B", "B", "B", "B", "N", "N", "N", "N", "N", "N", "B", "B", "B", "B", "B", "B", "N", "N", "N", "N", "N", "N", "B", "B", "B", "B", "B", "B", "N", "N", "N", "N", "N", "N", "B", "B", "B", "B", "B", "B", "N", "N", "N", "N", "N", "N", "B", "B", "B", "B", "B", "B", "B", "B", "B", "B", "N", "N", "B", "N", "B", "N", "N", "N", "B", "N", "B", "B", "N", "B", "N", "N", "N", "N", "B", "B", "B", "B", "B", "B", "B", "N", "N", "N", "N", "N", "N", "La", "La", "La", "La", "N", "La", "La", "La", "La", "La", "La", "La", "La", "La", "La", "La"], "cartesian_positions_angstrom": [[-0.296, 6.759, -12.924], [1.052, 1.249, -12.63], [2.223, 5.009, -10.881], [-1.225, 9.19, -10.628], [-2.627, 5.275, -10.536], [-0.003, 2.877, -9.443], [3.939, 4.054, -8.821], [1.506, 4.564, -8.438], [-1.444, 4.582, -8.426], [-3.835, 8.046, -8.346], [1.207, 8.049, -8.326], [-1.304, 8.035, -8.318], [2.637, 3.714, -8.241], [0.032, 0.043, -8.178], [-2.586, 3.768, -8.129], [-2.58, 7.373, -8.058], [-0.036, 7.361, -8.059], [1.285, 5.352, -7.131], [-1.291, 5.368, -7.103], [-0.007, 6.255, -7.102], [2.558, 2.696, -7.065], [-0.012, 9.907, -7.03], [-2.582, 6.293, -7.042], [2.564, 6.303, -7.045], [1.26, 9.018, -7.008], [-1.292, 9.028, -6.996], [1.267, 1.791, -6.981], [-0.002, 2.602, -6.975], [-1.267, 1.963, -6.76], [1.269, 4.503, -5.794], [-1.282, 4.509, -5.775], [0.001, 3.608, -5.754], [3.814, 4.485, -5.759], [1.265, 8.111, -5.754], [2.527, 3.604, -5.73], [-1.278, 8.111, -5.749], [-0.004, 7.201, -5.73], [0.008, -0.004, -5.707], [-3.814, 8.107, -5.736], [-2.557, 3.63, -5.711], [-2.552, 7.21, -5.701], [1.265, 5.411, -4.478], [-0.009, 6.319, -4.485], [-1.279, 5.412, -4.466], [-0.003, 9.93, -4.465], [2.548, 6.32, -4.481], [2.553, 2.704, -4.472], [-2.557, 6.311, -4.471], [-0.0, 2.71, -4.464], [-3.834, 5.413, -4.453], [-1.279, 9.027, -4.454], [1.278, 1.802, -4.447], [-1.28, 1.818, -4.434], [1.278, 8.13, -3.194], [1.278, 0.903, -3.194], [3.832, 4.517, -3.194], [-1.278, 4.517, -3.194], [-1.278, 8.13, -3.194], [1.278, 4.517, -3.194], [-2.555, 7.227, -3.194], [2.555, 3.613, -3.194], [0.0, 3.613, -3.194], [0.0, 7.227, -3.194], [-5.11, 7.227, -3.194], [-2.555, 3.613, -3.194], [-2.555, 6.323, -1.916], [2.555, 2.71, -1.916], [0.0, 2.71, -1.916], [0.0, 6.323, -1.916], [0.0, 9.936, -1.916], [2.555, 6.323, -1.916], [-1.278, 9.033, -1.916], [-1.278, 1.807, -1.916], [1.278, 5.42, -1.916], [-3.832, 5.42, -1.916], [1.278, 1.807, -1.916], [-1.278, 5.42, -1.916], [-1.278, 8.13, -0.639], [3.832, 4.517, -0.639], [1.278, 4.517, -0.639], [1.278, 8.13, -0.639], [1.278, 0.903, -0.639], [-1.278, 4.517, -0.639], [-5.11, 7.227, -0.639], [0.0, 3.613, -0.639], [-2.555, 3.613, -0.639], [-2.555, 7.227, -0.639], [2.555, 3.613, -0.639], [0.0, 7.227, -0.639], [0.0, 9.936, 0.639], [0.0, 2.71, 0.639], [2.555, 6.323, 0.639], [-2.555, 6.323, 0.639], [2.555, 2.71, 0.639], [0.0, 6.323, 0.639], [1.278, 1.807, 0.639], [1.278, 5.42, 0.639], [-1.278, 5.42, 0.639], [-1.278, 9.033, 0.639], [-1.278, 1.807, 0.639], [-3.832, 5.42, 0.639], [1.278, 0.903, 1.916], [1.278, 4.517, 1.916], [-1.278, 4.517, 1.916], [-1.278, 8.13, 1.916], [3.832, 4.517, 1.916], [1.278, 8.13, 1.916], [2.555, 3.613, 1.916], [-2.555, 3.613, 1.916], [0.0, 7.227, 1.916], [-5.11, 7.227, 1.916], [0.0, 3.613, 1.916], [-2.555, 7.227, 1.916], [2.555, 2.71, 3.194], [2.555, 6.323, 3.194], [0.0, 6.323, 3.194], [0.0, 9.936, 3.194], [0.0, 2.71, 3.194], [-2.555, 6.323, 3.194], [-1.278, 1.807, 3.194], [-1.278, 5.42, 3.194], [-3.832, 5.42, 3.194], [1.278, 1.807, 3.194], [1.278, 5.42, 3.194], [-1.278, 9.033, 3.194], [0.004, 7.22, 4.428], [0.008, 3.632, 4.424], [-2.549, 3.586, 4.447], [-2.544, 7.229, 4.444], [-1.259, 8.116, 4.464], [-1.28, 4.502, 4.477], [5.088, 3.604, 4.459], [1.287, 8.117, 4.478], [2.566, 3.609, 4.474], [1.283, 4.502, 4.49], [1.258, 0.88, 4.491], [3.833, 4.502, 4.512], [1.297, 1.964, 5.507], [2.556, 2.617, 5.704], [-1.28, 9.038, 5.707], [-3.838, 5.436, 5.719], [-0.018, 6.292, 5.751], [-1.289, 5.42, 5.737], [0.029, 2.701, 5.756], [-2.555, 6.309, 5.759], [0.013, 9.93, 5.782], [2.563, 6.249, 5.823], [1.272, 5.373, 5.821], [-1.243, 1.75, 5.858], [-0.009, 7.37, 6.766], [-2.58, 3.747, 6.767], [-0.029, 3.796, 6.816], [-2.519, 7.288, 6.915], [0.088, 0.124, 6.954], [1.265, 8.05, 7.004], [-1.343, 4.446, 7.047], [-1.258, 8.05, 7.076], [1.107, 4.591, 7.148], [4.061, 4.568, 7.168], [-3.727, 7.674, 7.554], [2.544, 2.947, 8.156], [-0.206, 5.155, 9.396], [1.257, 9.037, 9.304], [-0.202, 1.276, 9.758], [-2.126, 5.473, 10.964], [2.633, 6.604, 11.501], [-1.762, 7.972, 11.309], [1.028, 9.73, 12.683], [-0.645, 5.392, 13.023], [2.057, 3.594, 12.28], [-1.835, 8.366, 14.774], [1.808, 6.83, 14.883], [-0.491, 1.735, 14.492], [1.035, 10.167, 16.722], [-0.617, 5.116, 16.844], [2.229, 3.202, 17.065]]}, "structure_relaxed_in_r2scan": {"lattice_angstrom": [[5.11, 3.613, 0.0], [-5.11, 7.227, 0.0], [3.127, -0.366, 30.889]], "species": ["La", "La", "La", "La", "La", "La", "N", "N", "N", "N", "N", "N", "B", "B", "B", "B", "B", "B", "B", "N", "N", "N", "N", "N", "B", "B", "B", "N", "B", "N", "N", "B", "N", "N", "B", "N", "B", "B", "N", "B", "B", "B", "N", "B", "N", "N", "N", "N", "N", "B", "B", "B", "B", "N", "N", "N", "N", "N", "N", "B", "B", "B", "B", "B", "B", "N", "N", "N", "N", "N", "N", "B", "B", "B", "B", "B", "B", "N", "N", "N", "N", "N", "N", "B", "B", "B", "B", "B", "B", "N", "N", "N", "N", "N", "N", "B", "B", "B", "B", "B", "B", "N", "N", "N", "N", "N", "N", "B", "B", "B", "B", "B", "B", "N", "N", "N", "N", "N", "N", "B", "B", "B", "B", "B", "B", "B", "B", "B", "B", "N", "N", "B", "N", "B", "N", "N", "N", "B", "N", "B", "B", "N", "B", "N", "N", "N", "N", "B", "B", "B", "B", "B", "B", "B", "N", "N", "N", "N", "N", "N", "La", "La", "La", "La", "N", "La", "La", "La", "La", "La", "La", "La", "La", "La", "La", "La"], "cartesian_positions_angstrom": [[-0.494, 6.982, -12.895], [0.978, 1.207, -12.62], [1.905, 5.335, -10.609], [-1.289, 9.438, -10.427], [-2.648, 5.504, -10.368], [0.0, 2.941, -9.418], [3.905, 4.461, -8.365], [1.416, 4.66, -8.38], [-1.436, 4.633, -8.377], [-3.809, 8.075, -8.312], [1.216, 8.09, -8.313], [-1.3, 8.081, -8.284], [2.566, 3.782, -8.267], [0.037, 0.124, -8.144], [-2.571, 3.782, -8.15], [-2.567, 7.421, -8.012], [-0.028, 7.377, -8.091], [1.289, 5.421, -7.107], [-1.272, 5.402, -7.1], [-0.006, 6.314, -7.059], [2.553, 2.728, -7.05], [-0.003, 9.929, -7.034], [-2.574, 6.326, -7.012], [2.58, 6.334, -7.036], [1.264, 9.045, -7.025], [-1.296, 9.073, -7.015], [1.27, 1.849, -6.981], [0.008, 2.64, -6.972], [-1.247, 1.826, -7.008], [1.278, 4.519, -5.772], [-1.27, 4.515, -5.77], [0.006, 3.605, -5.789], [3.824, 4.503, -5.743], [1.278, 8.125, -5.752], [2.543, 3.626, -5.749], [-1.284, 8.136, -5.74], [-0.001, 7.226, -5.734], [-0.004, 0.011, -5.717], [-3.824, 8.123, -5.721], [-2.534, 3.615, -5.745], [-2.562, 7.231, -5.7], [1.282, 5.415, -4.489], [0.001, 6.319, -4.475], [-1.271, 5.408, -4.486], [0.001, 9.932, -4.466], [2.56, 6.324, -4.472], [2.55, 2.711, -4.469], [-2.552, 6.314, -4.463], [-0.003, 2.713, -4.46], [-3.832, 5.413, -4.47], [-1.283, 9.037, -4.464], [1.27, 1.816, -4.458], [-1.275, 1.809, -4.469], [1.278, 8.13, -3.194], [1.278, 0.903, -3.194], [3.832, 4.517, -3.194], [-1.278, 4.517, -3.194], [-1.278, 8.13, -3.194], [1.278, 4.517, -3.194], [-2.555, 7.227, -3.194], [2.555, 3.613, -3.194], [0.0, 3.613, -3.194], [0.0, 7.227, -3.194], [-5.11, 7.227, -3.194], [-2.555, 3.613, -3.194], [-2.555, 6.323, -1.916], [2.555, 2.71, -1.916], [0.0, 2.71, -1.916], [0.0, 6.323, -1.916], [0.0, 9.936, -1.916], [2.555, 6.323, -1.916], [-1.278, 9.033, -1.916], [-1.278, 1.807, -1.916], [1.278, 5.42, -1.916], [-3.832, 5.42, -1.916], [1.278, 1.807, -1.916], [-1.278, 5.42, -1.916], [-1.278, 8.13, -0.639], [3.832, 4.517, -0.639], [1.278, 4.517, -0.639], [1.278, 8.13, -0.639], [1.278, 0.903, -0.639], [-1.278, 4.517, -0.639], [-5.11, 7.227, -0.639], [0.0, 3.613, -0.639], [-2.555, 3.613, -0.639], [-2.555, 7.227, -0.639], [2.555, 3.613, -0.639], [0.0, 7.227, -0.639], [0.0, 9.936, 0.639], [0.0, 2.71, 0.639], [2.555, 6.323, 0.639], [-2.555, 6.323, 0.639], [2.555, 2.71, 0.639], [0.0, 6.323, 0.639], [1.278, 1.807, 0.639], [1.278, 5.42, 0.639], [-1.278, 5.42, 0.639], [-1.278, 9.033, 0.639], [-1.278, 1.807, 0.639], [-3.832, 5.42, 0.639], [1.278, 0.903, 1.916], [1.278, 4.517, 1.916], [-1.278, 4.517, 1.916], [-1.278, 8.13, 1.916], [3.832, 4.517, 1.916], [1.278, 8.13, 1.916], [2.555, 3.613, 1.916], [-2.555, 3.613, 1.916], [0.0, 7.227, 1.916], [-5.11, 7.227, 1.916], [0.0, 3.613, 1.916], [-2.555, 7.227, 1.916], [2.555, 2.71, 3.194], [2.555, 6.323, 3.194], [0.0, 6.323, 3.194], [0.0, 9.936, 3.194], [0.0, 2.71, 3.194], [-2.555, 6.323, 3.194], [-1.278, 1.807, 3.194], [-1.278, 5.42, 3.194], [-3.832, 5.42, 3.194], [1.278, 1.807, 3.194], [1.278, 5.42, 3.194], [-1.278, 9.033, 3.194], [-0.003, 7.231, 4.434], [0.016, 3.617, 4.468], [-2.555, 3.609, 4.458], [-2.56, 7.241, 4.441], [-1.266, 8.122, 4.454], [-1.282, 4.516, 4.473], [5.098, 3.629, 4.465], [1.275, 8.138, 4.466], [2.559, 3.611, 4.509], [1.278, 4.519, 4.488], [1.268, 0.893, 4.464], [3.834, 4.52, 4.492], [1.307, 1.838, 5.726], [2.564, 2.645, 5.694], [-1.288, 9.081, 5.711], [-3.851, 5.456, 5.747], [-0.022, 6.323, 5.742], [-1.291, 5.429, 5.758], [0.021, 2.721, 5.757], [-2.559, 6.317, 5.761], [-0.001, 9.951, 5.773], [2.546, 6.301, 5.785], [1.274, 5.394, 5.831], [-1.265, 1.801, 5.836], [-0.014, 7.4, 6.75], [-2.587, 3.755, 6.804], [-0.026, 3.772, 6.879], [-2.52, 7.371, 6.836], [0.027, 0.179, 6.95], [1.252, 8.074, 6.993], [-1.352, 4.474, 7.031], [-1.255, 8.069, 7.057], [1.103, 4.628, 7.11], [3.988, 4.642, 7.112], [-3.756, 8.078, 7.088], [2.54, 3.028, 8.134], [-0.276, 5.185, 9.287], [1.154, 9.149, 9.264], [-0.365, 1.585, 9.441], [-2.257, 5.652, 11.024], [2.457, 6.898, 11.602], [-1.934, 8.051, 11.226], [0.811, 10.077, 12.701], [-0.733, 5.498, 13.018], [1.998, 3.675, 12.538], [-1.94, 8.395, 14.785], [1.644, 7.217, 14.994], [-0.613, 1.892, 14.787], [0.918, 10.293, 16.956], [-0.712, 5.368, 16.762], [2.014, 3.354, 17.034]]}}, {"contact_face": "(100)", "contact_strains_percent": [2.5, -3.3], "area_angstrom2": 55.4, "formula": "B83La24N86", "electron_barrier_eV": 2.59, "hole_barrier_eV": 3.19, "interface_energy_J_per_m2": 1.76, "rough_electron_barriers_at_the_semiconductors_upper_and_lower_faces_from_the_field_in_its_middle_eV": [2.44, 2.75], "k_mesh": [6, 4, 1], "largest_force_eV_per_angstrom": 0.108, "relaxation_settled": true, "thickest_mixed_layer_angstrom": 3.7, "contact_atoms": 24, "contact_atoms_over_3.6_angstrom_from_the_semiconductors": 11, "structure_from_the_learned_potential": {"lattice_angstrom": [[5.11, 0.0, 0.0], [0.0, 10.84, 0.0], [-1.262, -0.1, 34.31]], "species": ["La", "La", "La", "N", "La", "La", "La", "La", "La", "B", "N", "N", "B", "N", "N", "N", "N", "B", "B", "B", "B", "N", "N", "N", "B", "B", "B", "N", "B", "B", "B", "N", "N", "B", "N", "B", "N", "N", "N", "B", "N", "N", "B", "B", "B", "N", "N", "N", "B", "B", "B", "B", "N", "B", "B", "N", "N", "N", "N", "N", "N", "N", "N", "B", "B", "B", "B", "B", "B", "N", "N", "N", "N", "N", "N", "B", "B", "B", "B", "B", "B", "N", "N", "N", "N", "N", "N", "B", "B", "B", "B", "B", "B", "N", "N", "N", "N", "N", "N", "B", "B", "B", "B", "B", "B", "N", "N", "N", "N", "N", "N", "B", "B", "B", "B", "B", "B", "N", "N", "N", "N", "N", "N", "B", "B", "B", "B", "B", "B", "B", "B", "B", "B", "N", "N", "N", "N", "N", "N", "B", "B", "B", "B", "B", "B", "N", "N", "N", "N", "B", "B", "N", "N", "B", "B", "B", "B", "N", "N", "N", "N", "N", "N", "B", "B", "B", "B", "B", "B", "N", "N", "N", "N", "N", "N", "B", "La", "N", "La", "La", "La", "La", "La", "La", "La", "La", "La", "La", "La", "La", "La", "La", "La"], "cartesian_positions_angstrom": [[2.55, 1.108, -13.257], [5.106, 3.638, -13.269], [2.541, 6.517, -13.103], [5.107, 0.968, -13.12], [5.105, 9.305, -13.033], [2.552, 4.125, -10.829], [5.111, 1.178, -10.654], [2.554, 9.181, -10.362], [5.108, 6.405, -9.611], [5.11, 8.95, -9.091], [1.288, 8.349, -8.374], [3.818, 8.35, -8.371], [2.555, 7.452, -8.335], [3.821, 4.403, -8.361], [1.276, 4.396, -8.361], [3.848, 0.771, -8.31], [1.264, 0.767, -8.309], [5.11, 10.695, -8.226], [5.102, 3.693, -8.145], [2.552, 3.716, -8.065], [2.558, 0.155, -8.033], [2.552, 6.366, -7.127], [5.103, 2.642, -7.095], [2.554, 2.628, -7.06], [3.841, 1.744, -7.044], [1.261, 1.746, -7.044], [3.837, 5.461, -7.021], [-0.004, 6.244, -7.033], [1.266, 5.463, -7.02], [1.274, 9.035, -6.969], [3.84, 9.038, -6.97], [2.558, 9.938, -6.964], [5.11, 9.912, -6.908], [5.106, 7.2, -5.785], [3.812, 4.505, -5.77], [2.549, 7.23, -5.747], [1.296, 4.504, -5.77], [1.277, 8.104, -5.751], [3.821, 8.108, -5.753], [-0.002, 3.618, -5.738], [1.272, 0.903, -5.73], [3.836, 0.902, -5.733], [2.555, 3.601, -5.712], [5.11, 0.002, -5.694], [2.554, 0.006, -5.685], [2.552, 6.316, -4.49], [5.108, 2.717, -4.48], [-0.002, 6.317, -4.476], [1.277, 5.42, -4.465], [3.83, 5.42, -4.464], [1.276, 1.817, -4.462], [3.834, 9.019, -4.455], [2.556, 2.704, -4.466], [1.275, 9.019, -4.46], [3.835, 1.814, -4.461], [2.554, 9.925, -4.454], [5.109, 9.927, -4.46], [3.832, 4.517, -3.194], [3.832, 8.13, -3.194], [3.832, 0.903, -3.194], [1.278, 4.517, -3.194], [1.278, 8.13, -3.194], [1.278, 0.903, -3.194], [0.0, 7.227, -3.194], [0.0, 0.0, -3.194], [0.0, 3.613, -3.194], [2.555, 7.227, -3.194], [2.555, 0.0, -3.194], [2.555, 3.613, -3.194], [0.0, 6.323, -1.916], [0.0, 9.936, -1.916], [0.0, 2.71, -1.916], [2.555, 6.323, -1.916], [2.555, 9.936, -1.916], [2.555, 2.71, -1.916], [1.278, 9.033, -1.916], [1.278, 1.807, -1.916], [1.278, 5.42, -1.916], [3.832, 9.033, -1.916], [3.832, 1.807, -1.916], [3.832, 5.42, -1.916], [1.278, 8.13, -0.639], [1.278, 0.903, -0.639], [1.278, 4.517, -0.639], [3.832, 8.13, -0.639], [3.832, 0.903, -0.639], [3.832, 4.517, -0.639], [2.555, 0.0, -0.639], [2.555, 3.613, -0.639], [2.555, 7.227, -0.639], [5.11, 0.0, -0.639], [5.11, 3.613, -0.639], [5.11, 7.227, -0.639], [2.555, 9.936, 0.639], [2.555, 2.71, 0.639], [2.555, 6.323, 0.639], [0.0, 9.936, 0.639], [0.0, 2.71, 0.639], [0.0, 6.323, 0.639], [3.832, 1.807, 0.639], [3.832, 5.42, 0.639], [3.832, 9.033, 0.639], [1.278, 1.807, 0.639], [1.278, 5.42, 0.639], [1.278, 9.033, 0.639], [3.832, 0.903, 1.916], [3.832, 4.517, 1.916], [3.832, 8.13, 1.916], [1.278, 0.903, 1.916], [1.278, 4.517, 1.916], [1.278, 8.13, 1.916], [0.0, 3.613, 1.916], [0.0, 7.227, 1.916], [0.0, 0.0, 1.916], [2.555, 3.613, 1.916], [2.555, 7.227, 1.916], [2.555, 0.0, 1.916], [0.0, 2.71, 3.194], [0.0, 6.323, 3.194], [0.0, 9.936, 3.194], [2.555, 2.71, 3.194], [2.555, 6.323, 3.194], [2.555, 9.936, 3.194], [1.278, 5.42, 3.194], [1.278, 9.033, 3.194], [1.278, 1.807, 3.194], [3.832, 5.42, 3.194], [3.832, 9.033, 3.194], [3.832, 1.807, 3.194], [2.551, 7.24, 4.43], [0.002, 7.242, 4.431], [2.554, 3.616, 4.456], [-0.002, 3.618, 4.453], [3.829, 4.514, 4.466], [1.276, 4.513, 4.468], [1.278, 8.132, 4.471], [1.277, 0.896, 4.476], [3.829, 8.133, 4.479], [3.832, 0.891, 4.48], [2.556, -0.014, 4.479], [-0.0, -0.015, 4.479], [1.279, 1.808, 5.71], [3.834, 5.414, 5.714], [1.278, 5.412, 5.716], [3.834, 1.798, 5.722], [2.554, 6.281, 5.742], [2.557, 2.713, 5.742], [5.112, 6.282, 5.743], [5.109, 2.717, 5.743], [3.831, 9.045, 5.776], [1.278, 9.033, 5.772], [2.551, 9.921, 5.808], [5.112, 9.918, 5.807], [2.545, 7.35, 6.768], [0.009, 7.348, 6.772], [5.111, 3.624, 6.993], [2.562, 3.622, 6.99], [1.278, 0.932, 6.99], [1.277, 8.017, 7.012], [3.832, 8.017, 7.028], [3.837, 4.509, 7.04], [3.834, 0.891, 7.038], [1.281, 4.495, 7.051], [0.011, -0.006, 7.126], [2.547, -0.003, 7.127], [1.283, 1.978, 8.023], [3.838, 1.922, 8.081], [3.833, 5.399, 8.29], [1.275, 5.359, 8.304], [5.108, 2.646, 8.337], [2.568, 2.644, 8.338], [0.055, 10.194, 8.486], [2.503, 10.192, 8.486], [2.556, 5.762, 8.865], [5.107, 5.765, 8.867], [1.279, 9.6, 8.945], [3.833, 8.613, 9.524], [1.279, 8.994, 10.336], [1.277, 0.863, 10.36], [3.832, 3.739, 10.435], [1.28, 6.538, 10.938], [1.29, 9.269, 12.832], [1.299, 3.569, 13.435], [3.84, 1.219, 13.458], [3.863, 6.293, 13.567], [3.842, 9.194, 15.875], [1.281, 6.558, 15.501], [3.848, 3.647, 16.104], [1.289, 0.921, 15.901], [1.284, 8.845, 18.528], [3.853, 6.551, 18.312], [1.288, 3.999, 18.653], [3.842, 0.918, 18.744]]}, "structure_relaxed_in_r2scan": {"lattice_angstrom": [[5.11, 0.0, 0.0], [0.0, 10.84, 0.0], [-1.263, -0.102, 34.7]], "species": ["La", "La", "La", "N", "La", "La", "La", "La", "La", "B", "N", "N", "B", "N", "N", "N", "N", "B", "B", "B", "B", "N", "N", "N", "B", "B", "B", "N", "B", "B", "B", "N", "N", "B", "N", "B", "N", "N", "N", "B", "N", "N", "B", "B", "B", "N", "N", "N", "B", "B", "B", "B", "N", "B", "B", "N", "N", "N", "N", "N", "N", "N", "N", "B", "B", "B", "B", "B", "B", "N", "N", "N", "N", "N", "N", "B", "B", "B", "B", "B", "B", "N", "N", "N", "N", "N", "N", "B", "B", "B", "B", "B", "B", "N", "N", "N", "N", "N", "N", "B", "B", "B", "B", "B", "B", "N", "N", "N", "N", "N", "N", "B", "B", "B", "B", "B", "B", "N", "N", "N", "N", "N", "N", "B", "B", "B", "B", "B", "B", "B", "B", "B", "B", "N", "N", "N", "N", "N", "N", "B", "B", "B", "B", "B", "B", "N", "N", "N", "N", "B", "B", "N", "N", "B", "B", "B", "B", "N", "N", "N", "N", "N", "N", "B", "B", "B", "B", "B", "B", "N", "N", "N", "N", "N", "N", "B", "La", "N", "La", "La", "La", "La", "La", "La", "La", "La", "La", "La", "La", "La", "La", "La", "La"], "cartesian_positions_angstrom": [[2.553, 1.137, -13.319], [5.108, 3.663, -13.301], [2.551, 6.596, -13.507], [5.109, 1.059, -13.218], [5.11, 9.359, -13.084], [2.555, 4.255, -10.744], [5.109, 1.218, -10.701], [2.554, 9.198, -10.402], [5.11, 6.474, -9.528], [5.11, 9.047, -9.133], [1.286, 8.365, -8.403], [3.824, 8.366, -8.403], [2.555, 7.455, -8.396], [3.827, 4.439, -8.333], [1.283, 4.439, -8.333], [3.84, 0.809, -8.314], [1.269, 0.809, -8.314], [5.11, 10.73, -8.245], [5.11, 3.722, -8.154], [2.555, 3.76, -8.046], [2.555, 0.191, -8.036], [2.554, 6.38, -7.108], [5.11, 2.677, -7.07], [2.554, 2.671, -7.043], [3.846, 1.776, -7.07], [1.264, 1.776, -7.069], [3.839, 5.477, -7.025], [-0.0, 6.262, -7.004], [1.27, 5.477, -7.025], [1.269, 9.057, -7.019], [3.84, 9.058, -7.019], [2.554, 9.96, -6.976], [5.109, 9.93, -6.932], [5.11, 7.217, -5.797], [3.817, 4.511, -5.753], [2.556, 7.244, -5.773], [1.292, 4.511, -5.754], [1.281, 8.124, -5.762], [3.83, 8.124, -5.762], [-0.0, 3.626, -5.742], [1.274, 0.915, -5.732], [3.835, 0.915, -5.733], [2.555, 3.611, -5.718], [5.109, 0.005, -5.714], [2.555, 0.018, -5.704], [2.555, 6.323, -4.484], [5.11, 2.718, -4.476], [0.0, 6.323, -4.471], [1.277, 5.426, -4.472], [3.834, 5.426, -4.471], [1.275, 1.811, -4.47], [3.835, 9.026, -4.474], [2.555, 2.708, -4.465], [1.275, 9.026, -4.474], [3.835, 1.811, -4.47], [2.555, 9.935, -4.461], [5.11, 9.934, -4.453], [3.832, 4.517, -3.194], [3.832, 8.13, -3.194], [3.832, 0.903, -3.194], [1.278, 4.517, -3.194], [1.278, 8.13, -3.194], [1.278, 0.903, -3.194], [0.0, 7.227, -3.194], [0.0, 0.0, -3.194], [0.0, 3.613, -3.194], [2.555, 7.227, -3.194], [2.555, 0.0, -3.194], [2.555, 3.613, -3.194], [0.0, 6.323, -1.916], [0.0, 9.936, -1.916], [0.0, 2.71, -1.916], [2.555, 6.323, -1.916], [2.555, 9.936, -1.916], [2.555, 2.71, -1.916], [1.278, 9.033, -1.916], [1.278, 1.807, -1.916], [1.278, 5.42, -1.916], [3.832, 9.033, -1.916], [3.832, 1.807, -1.916], [3.832, 5.42, -1.916], [1.278, 8.13, -0.639], [1.278, 0.903, -0.639], [1.278, 4.517, -0.639], [3.832, 8.13, -0.639], [3.832, 0.903, -0.639], [3.832, 4.517, -0.639], [2.555, 0.0, -0.639], [2.555, 3.613, -0.639], [2.555, 7.227, -0.639], [5.11, 0.0, -0.639], [5.11, 3.613, -0.639], [5.11, 7.227, -0.639], [2.555, 9.936, 0.639], [2.555, 2.71, 0.639], [2.555, 6.323, 0.639], [0.0, 9.936, 0.639], [0.0, 2.71, 0.639], [0.0, 6.323, 0.639], [3.832, 1.807, 0.639], [3.832, 5.42, 0.639], [3.832, 9.033, 0.639], [1.278, 1.807, 0.639], [1.278, 5.42, 0.639], [1.278, 9.033, 0.639], [3.832, 0.903, 1.916], [3.832, 4.517, 1.916], [3.832, 8.13, 1.916], [1.278, 0.903, 1.916], [1.278, 4.517, 1.916], [1.278, 8.13, 1.916], [0.0, 3.613, 1.916], [0.0, 7.227, 1.916], [0.0, 0.0, 1.916], [2.555, 3.613, 1.916], [2.555, 7.227, 1.916], [2.555, 0.0, 1.916], [0.0, 2.71, 3.194], [0.0, 6.323, 3.194], [0.0, 9.936, 3.194], [2.555, 2.71, 3.194], [2.555, 6.323, 3.194], [2.555, 9.936, 3.194], [1.278, 5.42, 3.194], [1.278, 9.033, 3.194], [1.278, 1.807, 3.194], [3.832, 5.42, 3.194], [3.832, 9.033, 3.194], [3.832, 1.807, 3.194], [2.554, 7.244, 4.44], [0.002, 7.244, 4.44], [2.557, 3.612, 4.465], [-0.002, 3.612, 4.464], [3.832, 4.514, 4.461], [1.278, 4.513, 4.468], [1.278, 8.138, 4.466], [1.278, 0.904, 4.468], [3.833, 8.137, 4.469], [3.833, 0.9, 4.477], [2.554, -0.006, 4.495], [0.001, -0.006, 4.495], [1.277, 1.819, 5.721], [3.833, 5.407, 5.724], [1.278, 5.406, 5.734], [3.832, 1.81, 5.737], [2.556, 6.285, 5.735], [2.559, 2.727, 5.738], [5.11, 6.284, 5.735], [5.105, 2.727, 5.738], [3.832, 9.068, 5.797], [1.278, 9.06, 5.804], [2.554, 9.942, 5.803], [5.111, 9.942, 5.803], [2.546, 7.351, 6.789], [0.009, 7.351, 6.788], [5.105, 3.624, 7.038], [2.56, 3.624, 7.038], [1.277, 0.959, 6.982], [1.278, 8.022, 6.986], [3.833, 8.034, 6.992], [3.832, 4.525, 7.025], [3.832, 0.927, 7.03], [1.277, 4.505, 7.044], [0.01, 0.039, 7.136], [2.545, 0.039, 7.136], [1.277, 1.978, 8.071], [3.832, 1.956, 8.1], [3.832, 5.464, 8.242], [1.277, 5.392, 8.282], [5.093, 2.682, 8.333], [2.572, 2.682, 8.333], [0.059, 10.236, 8.474], [2.496, 10.236, 8.473], [2.555, 5.871, 8.789], [5.108, 5.87, 8.789], [1.278, 9.707, 8.974], [3.832, 8.698, 9.501], [1.278, 9.134, 10.38], [1.275, 0.982, 10.37], [3.832, 3.891, 10.491], [1.273, 6.67, 10.874], [1.29, 9.323, 12.917], [1.288, 3.657, 13.514], [3.842, 1.23, 13.579], [3.84, 6.283, 13.605], [3.842, 9.207, 15.962], [1.285, 6.505, 15.98], [3.844, 3.778, 16.126], [1.284, 1.018, 16.032], [1.29, 9.084, 18.601], [3.845, 6.601, 18.671], [1.289, 3.825, 18.724], [3.845, 0.966, 18.968]]}}, {"contact_face": "(110)", "contact_strains_percent": [-3.3, -3.3], "area_angstrom2": 36.9, "formula": "B64La14N66", "electron_barrier_eV": 2.77, "hole_barrier_eV": 3.01, "interface_energy_J_per_m2": 1.97, "k_mesh": [4, 4, 1], "largest_force_eV_per_angstrom": 0.26, "relaxation_settled": true, "thickest_mixed_layer_angstrom": 0.0, "contact_atoms": 14, "contact_atoms_over_3.6_angstrom_from_the_semiconductors": 8, "structure_from_the_learned_potential": {"lattice_angstrom": [[5.11, 3.613, 0.0], [-5.11, 3.613, 0.0], [1.218, -1.62, 35.402]], "species": ["La", "La", "La", "La", "N", "B", "N", "N", "N", "N", "B", "B", "B", "B", "B", "N", "N", "N", "B", "B", "N", "B", "N", "N", "N", "N", "B", "B", "B", "B", "B", "N", "N", "N", "N", "B", "B", "B", "N", "N", "B", "B", "B", "N", "N", "N", "N", "N", "N", "B", "B", "B", "B", "N", "N", "N", "N", "B", "B", "B", "B", "N", "N", "N", "N", "B", "B", "B", "B", "N", "N", "N", "N", "B", "B", "B", "B", "N", "N", "N", "N", "B", "B", "B", "B", "N", "N", "N", "N", "B", "B", "B", "B", "N", "B", "N", "B", "B", "N", "B", "N", "B", "B", "N", "N", "N", "N", "B", "B", "B", "B", "B", "N", "N", "N", "N", "B", "B", "B", "N", "N", "N", "B", "N", "B", "B", "B", "B", "N", "N", "N", "N", "B", "N", "La", "La", "La", "La", "La", "La", "La", "La", "La", "La"], "cartesian_positions_angstrom": [[1.249, 5.401, -14.34], [1.288, 1.99, -13.631], [-1.752, 3.687, -11.621], [4.307, 3.691, -11.621], [1.28, 1.306, -11.313], [1.273, 1.979, -9.944], [-0.058, 2.726, -9.628], [2.605, 2.723, -9.637], [-2.565, 2.607, -9.557], [0.012, 6.225, -9.556], [-1.269, 1.941, -9.346], [-1.286, 5.561, -9.348], [1.278, 5.562, -9.306], [-0.019, 3.581, -8.319], [2.569, 3.58, -8.328], [1.275, 4.456, -8.331], [-1.3, 4.484, -8.308], [-1.258, 0.866, -8.303], [-2.587, 3.629, -8.269], [0.035, 0.018, -8.268], [-3.83, 4.489, -8.33], [1.277, 1.792, -7.05], [2.558, 2.695, -7.039], [0.0, 2.698, -7.032], [0.005, 6.314, -7.014], [-2.555, 2.698, -7.016], [-1.27, 1.811, -6.982], [-1.276, 5.422, -6.982], [1.28, 5.412, -6.982], [2.559, 3.606, -5.75], [0.002, 3.604, -5.74], [-1.281, 4.507, -5.742], [-1.273, 0.892, -5.751], [1.28, 4.506, -5.746], [1.287, 0.903, -5.757], [-2.558, 3.608, -5.73], [0.013, 0.004, -5.732], [-1.282, 1.805, -4.464], [-0.001, 2.705, -4.472], [2.551, 2.714, -4.48], [-1.277, 5.425, -4.459], [1.28, 1.803, -4.468], [1.277, 5.415, -4.454], [-2.562, 2.711, -4.468], [0.005, 6.326, -4.471], [1.278, 4.517, -3.194], [-1.278, 4.517, -3.194], [-1.278, 0.903, -3.194], [1.278, 0.903, -3.194], [-2.555, 3.613, -3.194], [0.0, 0.0, -3.194], [0.0, 3.613, -3.194], [2.555, 3.613, -3.194], [-2.555, 2.71, -1.916], [0.0, 6.323, -1.916], [0.0, 2.71, -1.916], [2.555, 2.71, -1.916], [-1.278, 5.42, -1.916], [1.278, 1.807, -1.916], [1.278, 5.42, -1.916], [-1.278, 1.807, -1.916], [-1.278, 4.517, -0.639], [1.278, 0.903, -0.639], [1.278, 4.517, -0.639], [-1.278, 0.903, -0.639], [-5.11, 3.613, -0.639], [2.555, 3.613, -0.639], [-2.555, 3.613, -0.639], [0.0, 3.613, -0.639], [0.0, 6.323, 0.639], [2.555, 2.71, 0.639], [-2.555, 2.71, 0.639], [0.0, 2.71, 0.639], [1.278, 1.807, 0.639], [-1.278, 1.807, 0.639], [-1.278, 5.42, 0.639], [1.278, 5.42, 0.639], [1.278, 0.903, 1.916], [-1.278, 0.903, 1.916], [-1.278, 4.517, 1.916], [1.278, 4.517, 1.916], [2.555, 3.613, 1.916], [0.0, 3.613, 1.916], [-5.11, 3.613, 1.916], [-2.555, 3.613, 1.916], [2.555, 2.71, 3.194], [0.0, 2.71, 3.194], [0.0, 6.323, 3.194], [-2.555, 2.71, 3.194], [-1.278, 1.807, 3.194], [1.278, 5.42, 3.194], [1.278, 1.807, 3.194], [-1.278, 5.42, 3.194], [-1.277, 4.519, 4.469], [-2.549, 3.609, 4.456], [1.288, 0.903, 4.464], [0.007, 0.002, 4.462], [0.0, 3.61, 4.463], [1.281, 4.509, 4.471], [2.559, 3.605, 4.467], [-1.279, 0.9, 4.472], [-1.282, 5.42, 5.733], [1.286, 1.802, 5.726], [0.001, 6.311, 5.744], [-2.554, 2.694, 5.744], [0.008, 2.699, 5.746], [2.554, 2.703, 5.749], [1.278, 5.404, 5.745], [-1.27, 1.796, 5.744], [-2.546, 3.601, 6.98], [-0.004, -0.003, 6.987], [0.005, 3.609, 6.986], [-1.275, 4.503, 7.012], [1.285, 0.883, 7.004], [1.278, 4.496, 7.037], [-1.278, 0.892, 7.038], [2.558, 3.59, 7.046], [-1.306, 5.436, 8.266], [1.307, 1.819, 8.262], [2.554, 2.678, 8.324], [0.017, 2.674, 8.309], [-0.014, 6.284, 8.31], [1.272, 5.388, 8.325], [-2.552, 2.656, 8.33], [-1.267, 1.777, 8.331], [-2.557, 3.761, 9.301], [0.014, 3.75, 9.352], [-0.01, 0.133, 9.352], [-3.826, 4.414, 9.551], [-1.287, 4.41, 9.551], [1.227, 4.533, 9.633], [-1.228, 0.91, 9.633], [2.552, 3.79, 9.963], [2.556, 3.11, 11.326], [-0.481, 5.487, 11.628], [0.476, 1.875, 11.626], [2.553, 3.82, 13.644], [-2.56, 3.586, 14.365], [0.221, 1.939, 15.728], [-0.264, 5.506, 15.763], [-2.592, 3.819, 18.058], [2.606, 3.87, 17.378], [-0.204, 2.128, 19.65], [0.219, 5.606, 19.674]]}, "structure_relaxed_in_r2scan": {"lattice_angstrom": [[5.11, 3.613, 0.0], [-5.11, 3.613, 0.0], [1.279, -1.712, 35.221]], "species": ["La", "La", "La", "La", "N", "B", "N", "N", "N", "N", "B", "B", "B", "B", "B", "N", "N", "N", "B", "B", "N", "B", "N", "N", "N", "N", "B", "B", "B", "B", "B", "N", "N", "N", "N", "B", "B", "B", "N", "N", "B", "B", "B", "N", "N", "N", "N", "N", "N", "B", "B", "B", "B", "N", "N", "N", "N", "B", "B", "B", "B", "N", "N", "N", "N", "B", "B", "B", "B", "N", "N", "N", "N", "B", "B", "B", "B", "N", "N", "N", "N", "B", "B", "B", "B", "N", "N", "N", "N", "B", "B", "B", "B", "N", "B", "N", "B", "B", "N", "B", "N", "B", "B", "N", "N", "N", "N", "B", "B", "B", "B", "B", "N", "N", "N", "N", "B", "B", "B", "N", "N", "N", "B", "N", "B", "B", "B", "B", "N", "N", "N", "N", "B", "N", "La", "La", "La", "La", "La", "La", "La", "La", "La", "La"], "cartesian_positions_angstrom": [[1.272, 5.54, -14.234], [1.277, 2.276, -13.733], [-1.79, 3.706, -11.656], [4.34, 3.716, -11.653], [1.277, 1.469, -11.426], [1.276, 2.18, -10.144], [-0.051, 2.774, -9.66], [2.609, 2.767, -9.663], [-2.566, 2.654, -9.553], [0.008, 6.264, -9.553], [-1.264, 1.975, -9.379], [-1.291, 5.598, -9.357], [1.278, 5.587, -9.344], [-0.004, 3.616, -8.351], [2.56, 3.62, -8.351], [1.277, 4.499, -8.331], [-1.294, 4.519, -8.315], [-1.262, 0.907, -8.315], [-2.598, 3.663, -8.289], [0.042, 0.055, -8.289], [-3.831, 4.484, -8.272], [1.278, 1.796, -7.067], [2.56, 2.716, -7.044], [-0.001, 2.718, -7.039], [-0.002, 6.318, -7.012], [-2.554, 2.704, -7.009], [-1.273, 1.824, -7.002], [-1.28, 5.435, -6.997], [1.277, 5.427, -6.987], [2.56, 3.61, -5.759], [-0.003, 3.609, -5.753], [-1.284, 4.514, -5.746], [-1.272, 0.905, -5.747], [1.278, 4.506, -5.746], [1.274, 0.905, -5.742], [-2.564, 3.614, -5.739], [0.004, 0.0, -5.74], [-1.277, 1.809, -4.467], [0.004, 2.707, -4.471], [2.558, 2.713, -4.475], [-1.278, 5.42, -4.468], [1.282, 1.804, -4.475], [1.276, 5.418, -4.466], [-2.558, 2.707, -4.465], [0.0, 6.322, -4.465], [1.278, 4.517, -3.194], [-1.278, 4.517, -3.194], [-1.278, 0.903, -3.194], [1.278, 0.903, -3.194], [-2.555, 3.613, -3.194], [0.0, 0.0, -3.194], [0.0, 3.613, -3.194], [2.555, 3.613, -3.194], [-2.555, 2.71, -1.916], [0.0, 6.323, -1.916], [0.0, 2.71, -1.916], [2.555, 2.71, -1.916], [-1.278, 5.42, -1.916], [1.278, 1.807, -1.916], [1.278, 5.42, -1.916], [-1.278, 1.807, -1.916], [-1.278, 4.517, -0.639], [1.278, 0.903, -0.639], [1.278, 4.517, -0.639], [-1.278, 0.903, -0.639], [-5.11, 3.613, -0.639], [2.555, 3.613, -0.639], [-2.555, 3.613, -0.639], [0.0, 3.613, -0.639], [0.0, 6.323, 0.639], [2.555, 2.71, 0.639], [-2.555, 2.71, 0.639], [0.0, 2.71, 0.639], [1.278, 1.807, 0.639], [-1.278, 1.807, 0.639], [-1.278, 5.42, 0.639], [1.278, 5.42, 0.639], [1.278, 0.903, 1.916], [-1.278, 0.903, 1.916], [-1.278, 4.517, 1.916], [1.278, 4.517, 1.916], [2.555, 3.613, 1.916], [0.0, 3.613, 1.916], [-5.11, 3.613, 1.916], [-2.555, 3.613, 1.916], [2.555, 2.71, 3.194], [0.0, 2.71, 3.194], [0.0, 6.323, 3.194], [-2.555, 2.71, 3.194], [-1.278, 1.807, 3.194], [1.278, 5.42, 3.194], [1.278, 1.807, 3.194], [-1.278, 5.42, 3.194], [-1.278, 4.514, 4.464], [-2.555, 3.613, 4.465], [1.277, 0.9, 4.464], [-0.002, 0.0, 4.468], [0.0, 3.614, 4.468], [1.276, 4.518, 4.474], [2.553, 3.611, 4.474], [-1.279, 0.903, 4.474], [-1.286, 5.424, 5.736], [1.285, 1.809, 5.737], [-0.007, 6.325, 5.75], [-2.552, 2.703, 5.747], [0.007, 2.711, 5.748], [2.554, 2.717, 5.744], [1.275, 5.421, 5.754], [-1.273, 1.804, 5.756], [-2.552, 3.624, 6.988], [0.0, 0.021, 7.001], [0.001, 3.63, 7.001], [-1.275, 4.517, 7.008], [1.281, 0.902, 7.01], [1.269, 4.529, 7.04], [-1.275, 0.909, 7.04], [2.55, 3.607, 7.07], [-1.321, 5.472, 8.29], [1.321, 1.861, 8.29], [2.556, 2.677, 8.27], [0.015, 2.713, 8.316], [-0.016, 6.326, 8.314], [1.274, 5.425, 8.352], [-2.554, 2.692, 8.332], [-1.273, 1.81, 8.35], [-2.555, 3.78, 9.342], [0.013, 3.787, 9.371], [-0.013, 0.173, 9.368], [-3.822, 4.459, 9.553], [-1.288, 4.458, 9.554], [1.225, 4.577, 9.664], [-1.224, 0.963, 9.662], [2.555, 3.993, 10.151], [2.555, 3.281, 11.431], [-0.52, 5.523, 11.66], [0.521, 1.91, 11.658], [2.556, 4.102, 13.742], [-2.563, 3.74, 14.238], [0.117, 2.024, 15.679], [-0.111, 5.644, 15.674], [-2.526, 3.852, 17.947], [2.527, 3.829, 17.321], [-0.122, 2.041, 19.528], [0.113, 5.698, 19.555]]}}], "notes_on_the_results": {"notes": ["the relaxation of cells 1 and 2 stopped before it had settled, so those values aren't a fully relaxed interface's", "in 2 of its 4 cells the two crystals have mixed, so the interface isn't abrupt: the barrier there is that of the mixed layer found, and not of the contact's own crystal and face, and the interface energy includes the heat of that reaction, as far as this thin cell and short search let it go", "the search could add or remove atoms at the chemical potentials given, as if from a reservoir, and the interface energy includes what that gained; had the two crystals been their only source, with pure elements left over, the same cells would give 2.39 J/m², or less if those elements reacted in turn"]}, "run_times": ["structure search with the learned potential PET-MAD, 5 runs (144 to 193 atoms): 492 to 1,522 s each on 16 vCPUs (AMD EPYC, Intel Xeon).", "r²SCAN relaxation in our DFT code, 4 runs (144 to 193 atoms): 314 to 1,078 s each on 16 vCPUs (Intel Xeon).", "r²SCAN single point in our DFT code (184 atoms): 1,039 s on 16 vCPUs (Intel Xeon).", "r²SCAN single point in our DFT code, 3 runs (144 to 193 atoms): 104 to 262 s each on 16 vCPUs (Intel Xeon)."]}